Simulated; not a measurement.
{"formula": "La4Co3MnO12", "space_group": "P-1", "property": "relaxed structure and formation energy", "method": {"name": "r²SCAN", "program": "dft", "known_error": "On oxides and halides in our tests, it missed measured formation enthalpies by 0.07 eV per atom and volumes by 1% on average. Its competing phases and elements may have used any of our builds. Put on one zero, their energies agreed within 0.13 meV per atom in nine of ten, but about one magnetic run in fifty ended in another state."}, "notes": ["A learned potential took the relaxation's first steps, and DFT finished it. No distortion of lower symmetry was looked for, except any that an order of spins or orbitals brings, so the crystal may be unstable against one.", "The hull is built from a list of measured and predicted phases of these elements, in the same method. Most of those were relaxed by a learned potential and then loosely by DFT, which in a few left the potential's cell as it was.", "In our tests the cohesive energies of 22 transition metals missed by 0.4 eV per atom on average, and a compound carries its elements' errors in proportion.", "The states at the Fermi level are averaged over about 0.1 eV.", "A label such as La1 counts that element's sites, in the structure's order.", "Our list of phases has no other structure of this formula, so none was compared.", "Without a U, r²SCAN can turn an insulating oxide or halide with moments into a metal.", "r²SCAN can give a metal moments that are too large, or that the real one lacks, and can choose the wrong order."], "structure": {"cell": {"a": 5.489, "b": 5.438, "c": 7.729, "alpha": 89.89, "beta": 89.73, "gamma": 90.61}, "sites": [["La", "2i", 0.0051, 0.5203, 0.7533], ["La", "2i", 0.4977, 0.0175, 0.7527], ["Co", "1a", 0, 0, 0], ["Co", "1b", 0, 0, 0.5], ["Co", "1e", 0.5, 0.5, 0], ["Mn", "1h", 0.5, 0.5, 0.5], ["O", "2i", 0.0649, 0.0017, 0.2456], ["O", "2i", 0.2285, 0.2679, 0.9683], ["O", "2i", 0.2339, 0.2792, 0.5344], ["O", "2i", 0.2627, 0.7738, 0.9637], ["O", "2i", 0.2827, 0.7656, 0.5361], ["O", "2i", 0.4355, 0.5079, 0.2586]], "relaxed_in": "r²SCAN", "before_relaxation": {"source": "a guess, made by putting other elements into another crystal's structure, and relaxing or resizing it with learned potentials", "space_group": "P-1", "cell": {"a": 5.451, "b": 5.473, "c": 7.692, "alpha": 89.98, "beta": 89.89, "gamma": 89.85}, "sites": [["La", "2i", 0.0052, 0.5252, 0.7533], ["La", "2i", 0.4955, 0.0232, 0.753], ["Co", "1a", 0, 0, 0], ["Co", "1b", 0, 0, 0.5], ["Co", "1e", 0.5, 0.5, 0], ["Mn", "1h", 0.5, 0.5, 0.5], ["O", "2i", 0.0612, 0.0077, 0.2463], ["O", "2i", 0.219, 0.2728, 0.9672], ["O", "2i", 0.2309, 0.2817, 0.5326], ["O", "2i", 0.2726, 0.7801, 0.9666], ["O", "2i", 0.2822, 0.77, 0.5335], ["O", "2i", 0.4396, 0.5081, 0.2556]]}}, "values": {"formation_energy_eV_per_atom": -2.689, "energy_above_hull_meV_per_atom": 6, "cohesive_energy_eV_per_atom": 6.05, "band_gap_eV": 0.0, "states_at_fermi_level_per_eV_per_atom": 0.33, "unenhanced_sommerfeld_coefficient_mJ_per_K2_per_mol_of_atoms": 0.78, "density_g_per_cm3": 7.05, "volume_Å3_per_atom": 11.53, "magnetic_order": "ferromagnetic", "kind_of_order_is_decided_in_this_method": true, "net_moment_μB_per_formula_unit": 10.0, "dimensions_of_bonding": 3, "is_polar": false, "nearest_neighbours_Å": {"Mn–O": 1.9, "Co–O": 1.92, "La–O": 2.4}, "neighbours": {"La1 and La2": "12 O at 2.40 to 3.15 Å [distorted LaO₁₂ cuboctahedron]", "Co1": "6 O (2 at 1.92 and 4 at 1.93 Å) [CoO₆ octahedron]", "Co2 and Co3": "6 O at 1.96 to 2.04 Å [CoO₆ octahedron]", "Mn": "6 O at 1.90 Å [MnO₆ octahedron]", "O1": "2 Co at 1.93 and 2.00 Å (159° apart) and 3 La (1 at 2.40, 1 at 2.63 and 1 at 2.86 Å)", "O2 and O4": "2 Co at 1.92 to 2.01 Å (162 to 163° apart) and 4 La at 2.45 to 3.07 Å", "O3, O5 and O6": "1 Mn at 1.90 Å, 1 Co at 2.00 to 2.04 Å (Mn–O–Co 159 to 161°) and 3 La at 2.42 to 2.89 Å"}, "shortest_distances_of_other_pairs_Å": {"La–Co": 3.23, "La–Mn": 3.27, "La–La": 3.8, "Co–Co": 3.84, "Co–Mn": 3.84}, "lowest_mixture_of_other_formulas": [{"formula": "La2CoMnO6", "space_group": "P2_1/c", "share_of_atoms": 0.5, "formation_energy_eV_per_atom": -2.829, "structure_is_from": "the Materials Project"}, {"formula": "LaCoO3", "space_group": "Pnma", "share_of_atoms": 0.5, "formation_energy_eV_per_atom": -2.56, "structure_is_from": "our own calculations"}], "energy_above_that_mixture_meV_per_atom": 6}, "notes_on_the_results": {"notes": ["Through its 12 O, each La shares faces with 6 La, 6 Co and 2 Mn, and corners with 12 La. Through its 6 O, Co1 shares faces with 8 La, and corners with 6 Co (Co–O–Co 159 to 163°). Through its 6 O, Co2 shares faces with 8 La, and corners with 2 Co (Co–O–Co 159°) and 4 Mn. Through its 6 O, Co3 shares faces with 8 La, and corners with 4 Co (Co–O–Co 162 to 163°) and 2 Mn. Through its 6 O, Mn shares faces with 8 La, and corners with 6 Co.", "The formation energy is relative to double hcp La, ferromagnetic fcc Co (lower in r²SCAN than its usual form), antiferromagnetic δ-Mn (lower in r²SCAN than its usual form) and O₂ molecules.", "The relaxed crystal is itself among the listed phases, one built by analogy with a form of La₄Co₃NbO₁₂.", "Its Fermi level lies about 0.2 eV below a gap of about 0.4 eV, with 1 hole between them for every 20 atoms."]}, "run_times": {"relaxation_and_ground_state": ["The learned potential PET-OMat, first guess at the structure, which DFT may not use (20 atoms): 8 s on 4 vCPUs (Intel Xeon).", "r²SCAN single point, 109 runs: from 16 s (20 atoms, 108 k-points, light settings) to 6.9 min (40 atoms, 196 k-points, spin-polarised) on 16 vCPUs, summing to 2.7 h.", "r²SCAN relaxation, 18 runs (spin-polarised): from 2.1 min (40 atoms, 90 k-points, 8 steps) to 27 min (40 atoms, 84 k-points, 25 steps) on 16 vCPUs (Intel Xeon), summing to 2.2 h.", "r²SCAN single point with band energies, 2 runs (20 atoms, 392 k-points, spin-polarised): 2.8 min (bands at 21 k-points) and 3.7 min (bands at 436 k-points) on 16 vCPUs (Intel Xeon).", "Together these used 80 vCPU-hours."]}}